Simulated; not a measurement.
{"formula": "Ta6Fe5Rh", "space_group": "Immm", "property": "orbital make-up of the electronic states", "method": {"name": "r²SCAN, with Löwdin's projections of the states", "program": "our DFT code", "known_error": "In our tests on 61 crystals, our DFT code and VASP agreed within 0.05 eV on a centre and 1 point on a share nine times in ten, but another choice of orbitals often changes a share by 10 to 60% of itself, and typically moves a centre by 0.1 eV, or by 0.3 for an early metal's d and 0.7 for a metal's p."}, "notes": ["Our DFT code projects the states on free atoms' orbitals, made orthogonal by Löwdin's method, and our own script averages over energy, so counts and shares are approximate.", "A shell's centre is the mean energy of the middle 80% of its filled states, over all its element's atoms, and its marks are the means around their 10% and 90% points. Its count includes its share of the bonds, so a formally empty shell has one too.", "Energies are from the Fermi level, and states are counted down to −12 eV, or −17 for Ta 5d. A shell may have gaps between its marks, so its centre is a mean and needn't be a level. Weight in a distant band can pull a mark far out, and the centre too.", "Densities of states are of both spins, and are converged to about 5%, except beside narrow peaks and in dips. Those at the Fermi level are averaged over about 0.1 eV, so beside a steep edge they take in its tail.", "The rest of the states lies in shells that aren't named, such as most elements' outer s, or in no orbital, as between the atoms. Most metals' empty p shells aren't projected on, so their neighbours' counts and shares take in part of that weight.", "These states are calculated without spin–orbit coupling, which would split Ta 5d.", "The remaining notes are on the crystal's structure and ground state.", "r²SCAN puts the magnetic metals Cr, Fe and Co too low in energy beside many of their compounds, so one that has been made can seem unstable, most of all where that element is among its competing phases.", "r²SCAN can give a metal moments that are too large, or that the real one lacks, and can choose the wrong order."], "structure": {"cell": {"a": 4.361, "b": 6.187, "c": 13.065}, "sites": [["Ta", "4g", 0, 0.2416, 0], ["Ta", "8l", 0, 0.2543, 0.3297], ["Fe", "2b", 0, 0.5, 0.5], ["Fe", "4i", 0, 0, 0.1656], ["Fe", "4j", 0.5, 0, 0.3352], ["Rh", "2c", 0.5, 0.5, 0]], "relaxed_in": "r²SCAN", "starting_structure": "a calculated one from the Alexandria database"}, "values": {"filled_shells": {"Ta 5d": {"electrons_per_atom": 4.0, "centre_eV": -2.86, "lower_mark_eV": -5.0, "upper_mark_eV": -0.7}, "Fe 3d": {"electrons_per_atom": 6.8, "centre_eV": -2.23, "lower_mark_eV": -4.0, "upper_mark_eV": -0.8}, "Rh 4d": {"electrons_per_atom": 8.1, "centre_eV": -4.01, "lower_mark_eV": -5.3, "upper_mark_eV": -1.8}}, "states_at_the_fermi_level_per_eV_per_atom": 0.65, "mean_states_per_eV_per_atom_in_ranges_from_the_fermi_level": {"−1.5 to 0 eV": 0.95, "−0.3 to 0 eV": 0.65, "0 to 0.3 eV": 0.73, "0 to 1.5 eV": 0.82}, "shares_at_the_fermi_level_percent": {"Ta 5d": 51, "Fe 3d": 31, "Rh 4d": 4, "the rest": 14}, "states_at_the_fermi_level_per_eV_per_atom_of_its_element": {"Ta 5d": 0.67, "Fe 3d": 0.48, "Rh 4d": 0.33}}, "ground_state": {"method": "r²SCAN", "program": "our DFT code", "energy_above_hull_meV_per_atom": 73, "magnetic_order": "ferromagnetic"}, "notes_on_the_results": {"notes": ["Within 1.5 eV of the Fermi level the density of states, per eV and atom and averaged over about 0.1 eV, is highest (1.26) at −1.35 eV. Within 1.5 eV of the Fermi level it is lowest (0.65) at −0.20 eV."]}, "run_times": {"this_property": ["Our DFT code, r²SCAN single point with density of states (12 atoms, 9×9×9 k-mesh, 16×16×16 k-mesh for the density of states, spin-polarised): 5.2 min on 16 vCPUs (Intel Xeon)."]}}